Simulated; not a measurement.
{"formula": "CrSbS3", "space_group": "P2_1/m", "property": "band gap", "method": {"name": "HSE06, without phonons or spin–orbit coupling, but for the values that name the coupling", "program": "dft", "known_error": "In our tests on 44 magnetic insulators of 3d metals, HSE06 missed the measured gap, mostly an edge of absorption, by 0.7 eV on average, and was usually too wide."}, "notes": ["The least direct gap is taken within one spin.", "HSE06's band edges were sought on its k-mesh, at points where the ground state's bands lie at or near their edges, and where its own levels pointed to a narrower gap. So a place that symmetry doesn't fix is usually taken from those bands, and is only rough.", "HSE06 can open a false gap in a magnetic chalcogenide, pnictide or intermetallic compound of V, Cr, Fe, Co or Ni that is really a metal, or make a real gap far too wide: in one of our tests three times the measured one.", "That is with the moments along c, and is only an estimate, since a magnet's band edges may be other states in the two methods.", "Coordinates of k are in the reciprocal axes of the conventional cell.", "The remaining notes are on the crystal's structure and ground state.", "r²SCAN+rVV10 can choose the wrong magnetic order, or give one to a crystal that really has none."], "caution": "The crystal's structure or ground state is in some doubt; see the notes after the results.", "values": {"band_gap_eV": 0.89, "gap_type": "between opposite spins", "valence_top_at": "zone-boundary point k = (0.5, 0, 0)", "conduction_bottom_at": "near k = (0, 0.3, 0.5)", "least_direct_gap_eV": 1.14, "least_direct_gap_at": "near k = (0.23, 0, −0.16)", "band_gap_with_spin_orbit_eV": 0.88}, "measured": ["Measured on CrSbS3 (Pnma): band gap 0.9 eV (resistivity against temperature)."], "structure": {"cell": {"a": 6.513, "b": 3.62, "c": 9.01, "beta": 90.33}, "sites": [["Cr", "2e", 0.0708, 0.25, 0.1685], ["Sb", "2e", 0.4192, 0.25, 0.8013], ["S", "2e", 0.0751, 0.25, 0.6796], ["S", "2e", 0.3872, 0.25, 0.3366], ["S", "2e", 0.8008, 0.25, 0.9858]], "relaxed_in": "r²SCAN+rVV10", "starting_structure": "a calculated one from the Alexandria database"}, "ground_state": {"method": "r²SCAN+rVV10", "program": "dft", "energy_above_hull_meV_per_atom": 83, "band_gap_eV": 0.4, "band_gap_with_spin_orbit_eV": 0.39, "magnetic_order": "ferromagnetic", "kind_of_order_is_decided_in_this_method": false}, "notes_on_the_results": {"notes": ["The valence top is in the minority spin, and the conduction bottom in the other.", "The gap with spin–orbit coupling is HSE06's, less the 0.01 eV that the coupling takes from the gap in r²SCAN+rVV10 on this structure.", "The remaining notes are on the crystal's structure and ground state.", "The crystal lies 83 meV per atom above another structure of this formula, one from the Materials Project in space group Pnma.", "The magnetic order is undecided, since the lowest states are too close to rank with confidence.", "The gap depends on the order: in r²SCAN+rVV10 and on the same k-points, another state, with opposed spins and no net moment, has a gap that is 0.20 eV wider."]}, "run_times": {"this_property": ["HSE06 single point with band energies, 2 runs (10 atoms, 36 k-points, bands at 11 k-points, spin-polarised): 34 to 41 s each on 16 vCPUs (AMD EPYC).", "PBEsol+U single point, 6 runs (10 atoms, 18 k-points, spin-polarised): 7 to 9 s each on 4 vCPUs (AMD EPYC), summing to 48 s.", "PBEsol+U search for the lowest filling of the orbitals (10 atoms, 18 k-points, spin-polarised, light settings): 7 s on 4 vCPUs (AMD EPYC).", "Together these used 24 vCPU-minutes."]}}